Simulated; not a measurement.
{"formula": "Ag2CuPS4", "space_group": "I-4", "property": "surface energy and band edges", "of": {"face": "(1 0 1)", "terminations": ["half a plane of Ag, with S at 0.92 Å beneath it as cut", "half a plane of Ag, with S at 0.74 Å beneath it as cut"]}, "method": {"name": "r²SCAN on a slab, with HSE06 for the band edges that are marked so", "program": "dft", "known_error": "In our tests on ten faces, ionisation energies were on average 0.4 eV off in HSE06 and 0.8 in r²SCAN, and up to 1.1 and 1.7 too low (MgO), and seven faces' affinities 0.3 and 0.4 eV off on average, and up to 0.9 and 1.2; the surface energy is untested."}, "notes": ["The cut leaves half of one plane on each side, and a face that ends in a whole plane can have very different values.", "The cut breaks 9.3 Ag–S (2.53 to 2.60 Å) and 3.1 Cu–S (2.28 Å) bonds per nm², for the two new faces together.", "The slab's two sides differ, so its energy and stress are their means, and any pair of numbers is in the order of the terminations.", "The slab is bare and stoichiometric. A learned potential (PET-OMat) chose its cut and starting positions, from which r²SCAN relaxed it, with its middle held. A reconstruction may have been missed.", "The remaining notes are on the crystal's structure and ground state.", "r²SCAN puts Cu's and Ag's filled d levels too high, so such a compound's gap is typically 0.6 to 1.1 eV too narrow, and can close."], "caution": "Some of these results are doubtful; see the notes after them.", "values": {"mean_surface_energy_J_per_m2": 0.3, "ionisation_energy_eV": [5.3, 5.16], "electron_affinity_eV": [3.79, 3.65], "ionisation_energy_hse06_eV": [5.84, 5.67], "electron_affinity_hse06_eV": [3.5, 3.33], "mean_tensile_surface_stress_averaged_over_directions_N_per_m": -0.4, "outer_atoms_move_out_from_slab_middle_A": [{"Ag": -0.99}, {"Ag": -0.94}]}, "structure": {"cell": {"a": 5.645, "c": 10.004}, "sites": [["Ag", "2a", 0, 0, 0], ["Ag", "2c", 0, 0.5, 0.25], ["Cu", "2b", 0, 0, 0.5], ["P", "2d", 0, 0.5, 0.75], ["S", "8g", 0.1927, 0.27, 0.6307]], "relaxed_in": "r²SCAN", "starting_structure": "a calculated one from the Alexandria database", "slab": {"atoms": 80, "thickness_A": 24.6, "surface_cell": {"a": 6.4, "b": 10.23, "gamma": 98.0}}}, "ground_state": {"method": "r²SCAN", "program": "dft", "energy_above_hull_meV_per_atom": 7, "magnetic_order": "none"}, "notes_on_the_results": {"notes": ["Relaxing forms new Ag–Ag bonds of 2.82 Å.", "It moves Ag atoms by up to 1.2 Å, so the values are of a face that has rearranged, and may no longer end as it was cut."]}, "run_times": {"this_property": ["The learned potential PET-OMat, first guess at the structure, which DFT may not use (8 atoms): 12 s on 4 vCPUs (AMD EPYC).", "The learned potential PET-OMat, screening and relaxations of candidate slabs, 3 runs (at most 128 atoms): from 75 s (1 face) to 9.0 min (14 faces) on 16 vCPUs (AMD EPYC), summing to 12 min.", "r²SCAN single point, 12 runs: from 17 s (48 atoms, 4 k-points, cell with vacuum) to 4.9 min (96 atoms, 35 k-points, cell with vacuum) on 16 vCPUs (AMD EPYC), summing to 12 min.", "r²SCAN single point, 7 runs: from 13 s (8 atoms, 80 k-points) to 42 s (24 atoms, 16 k-points, cell with vacuum) on 4 vCPUs, summing to 3.1 min.", "r²SCAN relaxation in a fixed cell, 6 runs (cell with vacuum): from 18 s (32 atoms, 9 k-points, 5 steps) to 1.9 min (80 atoms, 6 k-points, 7 steps) on 16 vCPUs (AMD EPYC), summing to 4.5 min.", "r²SCAN single point with band energies, 3 runs (cell with vacuum): from 43 s (32 atoms, 16 k-points, bands at 38 k-points) to 2.6 min (80 atoms, 8 k-points, bands at 17 k-points) on 16 vCPUs (AMD EPYC), summing to 4.6 min.", "r²SCAN single point with band energies (8 atoms, 4×4×4 k-mesh, bands at 1 k-point): 11 s on 4 vCPUs (Intel Xeon).", "HSE06 single point with band energies (8 atoms, 4×4×4 k-mesh, bands at 1 k-point): 39 s on 16 vCPUs (AMD EPYC).", "HSE06 single point, 3 runs (cell with vacuum): from 4.5 min (24 atoms, 9 k-points) to 29 min (48 atoms, 4 k-points) on 16 vCPUs (AMD EPYC), summing to 40 min.", "Together these used 20 vCPU-hours.", "These runs were for 4 cuts of its faces together."]}}